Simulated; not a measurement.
{"title": "H* + H* → H₂(g), at an atom of a step's edge and the lower terrace's nearest (C–H and Si–H) on H-covered 4H-SiC(0001) with bilayer steps", "sort": "recombinative desorption", "process": "epitaxy on 4H-SiC from the vapour, or its doping, pretreatment or contamination", "equation": "H* + H* → H₂(g)", "surface": "H-covered 4H-SiC(0001) with bilayer steps: the face that ends in Si, with a strip of the top bilayer, four zigzag chains wide, that runs along ⟨11-20⟩ and repeats every eight. The slab is two atomic layers thinner between the strips. The site is at the edge that ends in atoms with one dangling bond each. At the other edge, a top atom of Si is bonded to the lower terrace, and one of C bears two H. The terraces are far narrower than an off-axis wafer's, and only one of the polytype's two sorts of bilayer is on top. Each dangling bond bears H. The site is an atom of a step's edge and the lower terrace's nearest (C and Si), which each bear H. In the equation, * marks a group on the surface.", "series": [{"series": "recombinative desorption, as the site changes (reaction: H* + H* → H₂(g); crystal: 4H-SiC; face: (0001) with bilayer steps; cover of the other sites: H)", "what_changes": "the site", "here": "at an atom of a step's edge and the lower terrace's nearest (C–H and Si–H)"}, {"series": "recombinative desorption, as the reaction changes (crystal: 4H-SiC; face: (0001) with bilayer steps; cover of the other sites: H; site: an atom of a step's edge and the lower terrace's nearest)", "what_changes": "the reaction", "here": "H* + H* → H₂(g), at an atom of a step's edge and the lower terrace's nearest (C–H and Si–H)"}, {"series": "recombinative desorption, as the face changes (reaction: H* + H* → H₂(g); crystal: 4H-SiC; cover of the other sites: H; site: an atom of a step's edge and the lower terrace's nearest)", "what_changes": "the face", "here": "(0001) with bilayer steps, at an atom of a step's edge and the lower terrace's nearest (C–H and Si–H)"}], "method": {"slab": "The slab has 6 atomic layers, and was built at the bulk's r²SCAN+rVV10 lattice constants. Its lowest two layers are held, as is the underside's ending of H. The top's reconstruction and cover were chosen, and weren't tested against others. For this record DFT relaxed all but the 96 held atoms of the slab's 224 (Si₈₀C₈₀H₆₄), in a periodic cell of 12.30 by 21.30 Å at 90° (2.62 nm²) that is 20 Å high.", "dft": "Plane-wave PAW DFT in our DFT code, with a cutoff of 510 eV (around which the plane waves fade out), the single k-point (0.25, 0.25), Gaussian smearing of 0.02 eV and a dipole correction. Each gas is one molecule in a box, at the same cutoff. Structures were converged on r²SCAN+rVV10's own forces, to 0.03 eV/Å unless a doubt says otherwise, by our optimiser, in which a learned potential only chooses the next point. Each energy is then a single point with a search for lower electronic states, magnetic ones included. The values in HSE06-D3(BJ), rev-vdW-DF2 and RPBE are such single points on r²SCAN+rVV10's structures, and not those methods' own minima or saddles. RPBE has no dispersion term, so can put a state that dispersion binds, as it does a large adsorbed molecule, far too high.", "search": "Paths were searched with the potential PET-MAD (PET-MAD-S 1.6, learned from r²SCAN without spin), with D3(BJ) added. From 1 choice of reacting atoms it relaxed 80 poses with the bonds half made, tried to climb from 1 of them to saddles, and drove the bonds from 10 other starts, and found 10 paths, repeats included. One of the lowest paths was then tried in DFT. Each saddle has a negative curvature in DFT, and was followed down on both sides. A lower path, or another reaction altogether, may exist.", "zero_point_terms": "They are harmonic, from the vibrations of 12 atoms at and around the reacting bonds, with all the others held. Each is for r²SCAN+rVV10's own states, and needn't suit a method whose value is between others."}, "known_errors": ["This sort of step missed our check against measurements. Against 6 measured barriers to the desorption of H₂ from Si, Ge and diamond, and of HCl and HBr from Ge, with zero-point terms added and the lowest of our mechanisms for each, r²SCAN+rVV10 was off by 0.33 eV on average (15% of their mean size), and too high in 4. On the same structures the error was 0.34 eV (15%) in HSE06-D3(BJ), 0.43 eV (19%) in rev-vdW-DF2, 0.49 eV (21%) in RPBE. Of 8 differences over 0.3 eV between those cases, r²SCAN+rVV10 had the right sign in 8, and was off by 0.63 eV (39%) on average. Most of the references rest on desorption peaks with an assumed prefactor, and are uncertain by about 15%. The largest misses, on diamond, are each for one mechanism. ", "In 94 random steps of this kind, a second search with two to four times the tries found a path more than 0.1 eV lower, or one with no barrier, in 6, where barriers averaged 1.0 eV. Six slower ones hadn't ended, and neither search can find a mechanism that wasn't among its routes.", "On our structures, mostly of non-metals, VASP's single points repeated 133 of r²SCAN+rVV10's barriers to 0.008 eV on average (1% of their mean size), and 159 reaction energies to 0.012 eV (1%). A finer k-mesh moved such values by under 0.01 eV on average (under 1%), and by 0.17 eV at most.", "Energies are electronic ones, extrapolated to no smearing, with no zero-point, thermal or entropy terms and no spin–orbit coupling. They hold for this slab and coverage, and the slab's size wasn't varied for this case."], "reacting_bonds": {"site_and_mechanism": "the two groups join and leave", "bonds_to_form": ["H223–H224"], "bonds_to_break": ["C30–H223", "Si50–H224"]}, "outcome": "One saddle was found on the path.", "values": [{"quantity": "barrier", "definition": "The energy of the saddle less that of the surface before the step.", "eV": {"r²SCAN+rVV10": 3.79, "HSE06-D3(BJ)": 4.0, "rev-vdW-DF2": 3.74, "RPBE": 3.69}, "agreement": "The slab's 3 methods with dispersion span 0.26 eV, or 7% of r²SCAN+rVV10's value.", "zero_point_term_to_add_eV": {"r²SCAN+rVV10": -0.21}}, {"quantity": "reverse barrier", "definition": "The energy of the saddle less that of the path's end.", "eV": {"r²SCAN+rVV10": 0.19, "HSE06-D3(BJ)": 0.17, "rev-vdW-DF2": 0.21, "RPBE": 0.35}, "agreement": "The slab's 3 methods with dispersion span 0.04 eV, or 21% of r²SCAN+rVV10's value.", "zero_point_term_to_add_eV": {"r²SCAN+rVV10": 0.03}}, {"quantity": "reaction energy", "definition": "The energy of the products apart less that of the surface before the step. It's negative where the step releases energy. The surface after is the lowest of 2 relaxed forms.", "eV": {"r²SCAN+rVV10": 3.65, "HSE06-D3(BJ)": 3.91, "rev-vdW-DF2": 3.59, "RPBE": 3.33}, "agreement": "The slab's 3 methods with dispersion agree on the sign, and span 0.32 eV, or 9% of r²SCAN+rVV10's value. RPBE, without dispersion, has the same sign as r²SCAN+rVV10.", "zero_point_term_to_add_eV": {"r²SCAN+rVV10": -0.28}}, {"quantity": "reaction energy before anything leaves", "definition": "The energy of the path's end less that of the surface before the step.", "eV": {"r²SCAN+rVV10": 3.6, "HSE06-D3(BJ)": 3.83, "rev-vdW-DF2": 3.53, "RPBE": 3.35}, "agreement": "The slab's 3 methods with dispersion agree on the sign, and span 0.30 eV, or 8% of r²SCAN+rVV10's value. RPBE, without dispersion, has the same sign as r²SCAN+rVV10.", "zero_point_term_to_add_eV": {"r²SCAN+rVV10": -0.24}}, {"quantity": "desorption energy of what leaves", "definition": "The energy of the products apart less that of the path's end. It includes the surface's relaxation afterwards, and no barrier to it was searched for.", "eV": {"r²SCAN+rVV10": 0.05, "HSE06-D3(BJ)": 0.08, "rev-vdW-DF2": 0.06, "RPBE": -0.02}, "agreement": "The slab's 3 methods with dispersion agree on the sign, and span 0.03 eV.", "zero_point_term_to_add_eV": {"r²SCAN+rVV10": -0.04}}], "rate_constants": {"about": "log₁₀ of rates in s⁻¹ over one saddle at one site, by harmonic transition-state theory. Each takes its method's energies, and r²SCAN+rVV10's quantum vibrations of the atoms that the zero-point terms cover, with those under 50 cm⁻¹ raised to that. The spread is that of the methods with dispersion. It isn't the whole error, since tunnelling, other paths, anharmonic motion and the other atoms' entropy are left out. None is given where a barrier is too low for the theory, or from a molecule that the method binds by under 3kT. They haven't been checked against measurements, and aren't rates of growth or etching.", "tables": [{"of": "From the surface before the step over the saddle.", "rates": [{"celsius": 1100, "log10_per_second": {"r²SCAN+rVV10": 1.4, "HSE06-D3(BJ)": 0.6, "rev-vdW-DF2": 1.6, "RPBE": 1.8}, "spread_in_decades": 1.0}, {"celsius": 1350, "log10_per_second": {"r²SCAN+rVV10": 3.5, "HSE06-D3(BJ)": 2.9, "rev-vdW-DF2": 3.7, "RPBE": 3.8}, "spread_in_decades": 0.8}, {"celsius": 1600, "log10_per_second": {"r²SCAN+rVV10": 5.1, "HSE06-D3(BJ)": 4.5, "rev-vdW-DF2": 5.2, "RPBE": 5.4}, "spread_in_decades": 0.7}]}]}, "states": {"about": "All of these are r²SCAN+rVV10's, unless a key names another method. An atom's number is its place in the cell, and a bonded neighbour is any atom within about 1.3 times the sum of the covalent radii, which at a saddle can be a mere contact. Energies count from the surface before the step, with any arriving gas far away. An imaginary wavenumber is from DFT's curvature along a direction that the optimiser's model gave, so its size is a lower limit. Stiff vibrations are the harmonic ones above 1300 cm⁻¹, of the atoms around the reacting bonds alone. Bader's charges are left out where their basins were doubtful, and on a slab with covalent bonds between like atoms, where their signs can mislead. Löwdin's are on another scale, and are too positive by the electrons that their orbitals miss, as their mean shows. Atoms' moments are Hirshfeld's. A slab's gap and edges are those of the whole thin slab at its k-points, surface states and underside included, so they aren't the material's own. Those points omit Γ, so they can overstate even the slab's gap, and serve only to compare states. Where a molecule has no bound empty level, its LUMO is a state of its box. The dipole is the whole cell's, and is positive where its positive end is on top.", "in_order": [{"state": "the surface before the step", "is": "a minimum", "energy_eV": 0.0, "lengths_Å": {"H223–H224": 2.52, "C30–H223": 1.1, "Si50–H224": 1.49}, "stiff_vibrations_per_cm": [2163, 2171, 2179, 3016], "bonded_neighbours_Å": {"C30": "H223 1.10, Si14 1.87, Si15 1.87, Si46 1.88", "Si50": "H224 1.49, C85 1.88, C86 1.88, C82 1.88", "H223": "C30 1.10", "H224": "Si50 1.49"}, "loewdin_charges_e": {"C30": -0.95, "Si50": 0.97, "H223": 0.21, "H224": -0.12, "mean of all atoms": 0.04}, "gap_eV": {"r²SCAN+rVV10": 3.36, "HSE06-D3(BJ)": 3.98}, "band_edges_from_the_vacuum_eV": {"r²SCAN+rVV10": {"highest_filled": -5.94, "lowest_empty": -2.58}, "HSE06-D3(BJ)": {"highest_filled": -6.33, "lowest_empty": -2.34}}, "dipole_e_Å": -2.38}, {"state": "the path's start", "is": "a minimum", "energy_eV": 0.0, "lengths_Å": {"H223–H224": 2.52, "C30–H223": 1.1, "Si50–H224": 1.49}}, {"state": "the saddle", "is": "a saddle", "energy_eV": 3.79, "lengths_Å": {"H223–H224": 0.77, "C30–H223": 2.28, "Si50–H224": 2.5}, "angles_deg": {"C30–H223–H224": 127, "Si50–H224–H223": 131}, "imaginary_wavenumber_per_cm": 450, "stiff_vibrations_per_cm": [2175, 2182, 3816], "bonded_neighbours_Å": {"C30": "Si15 1.84, Si14 1.84, Si46 1.85", "Si50": "C85 1.88, C86 1.88, C82 1.88", "H223": "H224 0.77", "H224": "H223 0.77"}, "loewdin_charges_e": {"C30": -0.8, "Si50": 0.85, "H223": 0.03, "H224": 0.01, "mean of all atoms": 0.04}, "moments_muB": {"cell": 0.0, "C30": 0.55, "Si50": -0.5}, "gap_eV": {"r²SCAN+rVV10": 0.96, "HSE06-D3(BJ)": 1.45}, "dipole_e_Å": -2.42}, {"state": "the path's end", "is": "a minimum", "energy_eV": 3.6, "lengths_Å": {"H223–H224": 0.74, "C30–H223": 3.75, "Si50–H224": 3.82}, "stiff_vibrations_per_cm": [2177, 2185, 4384], "bonded_neighbours_Å": {"C30": "Si46 1.84, Si14 1.84, Si15 1.85", "Si50": "C82 1.88, C86 1.88, C85 1.89", "H223": "H224 0.74", "H224": "H223 0.74"}, "loewdin_charges_e": {"C30": -0.79, "Si50": 0.83, "H223": 0.04, "H224": 0.02, "mean of all atoms": 0.04}, "moments_muB": {"cell": 0.0, "C30": 0.57, "Si50": -0.55}, "gap_eV": {"r²SCAN+rVV10": 1.09, "HSE06-D3(BJ)": 1.59}, "dipole_e_Å": -2.42}, {"state": "the surface after the step", "is": "a minimum", "stiff_vibrations_per_cm": [2176, 2184], "bonded_neighbours_Å": {"C30": "Si46 1.84, Si14 1.84, Si15 1.85", "Si50": "C82 1.88, C86 1.88, C85 1.88"}, "loewdin_charges_e": {"C30": -0.8, "Si50": 0.83, "mean of all atoms": 0.04}, "moments_muB": {"cell": 0.0, "C30": 0.57, "Si50": -0.55}, "gap_eV": {"r²SCAN+rVV10": 1.08, "HSE06-D3(BJ)": 1.57}, "band_edges_from_the_vacuum_eV": {"r²SCAN+rVV10": {"highest_filled": -5.34, "lowest_empty": -4.26}, "HSE06-D3(BJ)": {"highest_filled": -5.55, "lowest_empty": -3.98}}, "dipole_e_Å": -2.43}, {"state": "the leaving gas", "is": "a molecule of H₂", "lengths_Å": {"H223–H224": 0.74}, "stiff_vibrations_per_cm": [4427], "bonded_neighbours_Å": {"H223": "H224 0.74", "H224": "H223 0.74"}, "loewdin_charges_e": {"H223": 0.04, "H224": 0.04, "mean of all atoms": 0.04}, "homo_lumo_gap_eV": {"r²SCAN+rVV10": 10.91, "HSE06-D3(BJ)": 11.49}}]}, "structures": {"about": "Positions in Å of the reacting groups and the atoms that hold them, with the vacuum along +z. The slab is periodic in its plane, so two bonded atoms may be printed a cell apart. The minima and saddles are r²SCAN+rVV10's.", "the path's start": "Si14 3.07 8.77 12.75; Si15 6.15 8.77 12.75; C30 4.61 9.64 12.12; Si46 4.61 9.74 10.25; Si50 3.07 12.43 10.21; C82 3.07 10.64 9.61; C85 1.54 13.32 9.60; C86 4.61 13.32 9.60; H223 4.61 10.65 12.54; H224 3.08 12.46 11.70", "the saddle": "Si14 3.07 8.77 12.76; Si15 6.16 8.77 12.76; C30 4.62 9.49 12.07; Si46 4.62 9.75 10.24; Si50 3.07 12.44 10.19; C82 3.07 10.64 9.62; C85 1.52 13.33 9.59; C86 4.62 13.32 9.60; H223 4.06 11.52 12.93; H224 3.66 12.08 12.59", "the path's end": "Si14 3.06 8.79 12.76; Si15 6.15 8.79 12.76; C30 4.61 9.52 12.06; Si46 4.61 9.75 10.23; Si50 3.08 12.41 10.19; C82 3.07 10.63 9.60; C85 1.54 13.32 9.60; C86 4.62 13.32 9.60; H223 3.19 11.86 14.63; H224 3.50 11.93 13.96"}, "run_times": ["relaxations with the learned potential PET-MAD and D3(BJ) (224 atoms): 46 s on 8 vCPUs (Intel Xeon).", "search for the step's paths with the learned potential PET-MAD and D3(BJ) (224 atoms): 2,357 s on 16 vCPUs (AMD EPYC).", "r²SCAN+rVV10 relaxation in our DFT code, with the learned potential PET-MAD choosing the steps, 3 runs (222 to 224 atoms): 54 to 263 s each on 16 vCPUs (AMD EPYC).", "r²SCAN+rVV10 single point in our DFT code, with a search for lower electronic states, 7 runs (222 to 224 atoms): 127 to 289 s each on 16 vCPUs (AMD EPYC).", "r²SCAN+rVV10 search for saddles and their ends in our DFT code, with the learned potential PET-MAD choosing the steps (224 atoms): 4,903 s on 16 vCPUs (AMD EPYC).", "r²SCAN+rVV10 relaxation of a molecule in our DFT code, with the learned potential PET-MAD choosing the steps (2 atoms): 16 s on 8 vCPUs (AMD EPYC).", "r²SCAN+rVV10 single point of a molecule in our DFT code, with a search for lower electronic states (2 atoms): 17 s on 8 vCPUs (AMD EPYC).", "rev-vdW-DF2 single point of a molecule in our DFT code, with a search for lower electronic states (2 atoms): 9 s on 8 vCPUs (AMD EPYC).", "RPBE single point of a molecule in our DFT code, with a search for lower electronic states (2 atoms): 7 s on 8 vCPUs (AMD EPYC).", "HSE06-D3(BJ) single point of a molecule in our DFT code, with a search for lower electronic states (2 atoms): 12 s on 8 vCPUs (AMD EPYC).", "rev-vdW-DF2 single point in our DFT code, with a search for lower electronic states (224 atoms): 82 s on 16 vCPUs (AMD EPYC).", "RPBE single point in our DFT code, with a search for lower electronic states (224 atoms): 68 s on 16 vCPUs (AMD EPYC).", "HSE06-D3(BJ) single point in our DFT code, with a search for lower electronic states (224 atoms): 28 s on one H200.", "rev-vdW-DF2 single points on 3 structures in our DFT code, with a search for lower electronic states (224 atoms): 512 s on 16 vCPUs (AMD EPYC).", "RPBE single points on 3 structures in our DFT code, with a search for lower electronic states (224 atoms): 310 s on 16 vCPUs (AMD EPYC).", "HSE06-D3(BJ) single points on 3 structures in our DFT code, with a search for lower electronic states (224 atoms): 65 s on one H200.", "r²SCAN+rVV10 force constants by finite differences in our DFT code, 4 runs (222 to 224 atoms): 877 to 2,772 s each on 16 vCPUs (AMD EPYC).", "r²SCAN+rVV10 force constants by finite differences in our DFT code (2 atoms): 25 s on 8 vCPUs (AMD EPYC)."]}